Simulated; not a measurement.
{"formula": "CoAsS", "space_group": "Pca2_1", "property": "relaxed structure and formation energy", "method": {"name": "r²SCAN", "program": "dft", "known_error": "On compounds other than oxides and halides in our tests, it missed measured formation enthalpies by 0.06 eV per atom and volumes by 1.6% on average. Its competing phases and elements may have used any of our builds. Put on one zero, their energies agreed within 0.13 meV per atom in nine of ten, but about one magnetic run in fifty ended in another state."}, "notes": ["A learned potential took the relaxation's first steps, and DFT finished it. No distortion of lower symmetry was looked for, except any that an order of spins or orbitals brings, so the crystal may be unstable against one.", "The hull is built from a list of measured and predicted phases of these elements, in the same method. Most of those were relaxed by a learned potential and then loosely by DFT, which in a few left the potential's cell as it was.", "In our tests the cohesive energies of 22 transition metals missed by 0.4 eV per atom on average, and a compound carries its elements' errors in proportion.", "A real form can lie above another if it is made at high pressure or temperature. DFT can also misrank two forms, as r²SCAN puts rutile above anatase, and hcp Co above bcc.", "The gap in r²SCAN is typically 20 to 30% too narrow, by our tests."], "values": {"formation_energy_eV_per_atom": -0.475, "energy_above_hull_meV_per_atom": 6, "cohesive_energy_eV_per_atom": 3.99, "band_gap_eV": 1.11, "gap_is_direct": false, "least_direct_gap_eV": 1.41, "density_g_per_cm3": 6.41, "volume_Å3_per_atom": 14.33, "magnetic_order": "none", "dimensions_of_bonding": 3, "is_polar": true, "nearest_neighbours_Å": {"Co–S": 2.28, "As–S": 2.29}, "neighbours": {"Co": "3 S (2 at 2.28 and 1 at 2.29 Å) and 3 As at 2.35 Å [CoS₃As₃ octahedron, angles 84 to 96°]", "As": "1 S at 2.29 Å and 3 Co at 2.35 Å", "S": "3 Co (2 at 2.28 and 1 at 2.29 Å) and 1 As at 2.29 Å"}, "shortest_distances_of_other_pairs_Å": {"Co–Co": 3.86}, "lowest_mixture_of_other_formulas": [{"formula": "Co3S4", "space_group": "Fd-3m", "share_of_atoms": 0.538, "formation_energy_eV_per_atom": -0.541, "structure_is_from": "the Materials Project"}, {"formula": "CoAs3", "space_group": "Im-3", "share_of_atoms": 0.41, "formation_energy_eV_per_atom": -0.285, "structure_is_from": "the Materials Project"}, {"formula": "As4S4", "space_group": "P2_1/c", "share_of_atoms": 0.051, "formation_energy_eV_per_atom": -0.169, "structure_is_from": "the Materials Project"}], "energy_above_that_mixture_meV_per_atom": -59}, "measured": ["Measured at an unlisted temperature: a = 5.583 Å, b = 5.589 Å and c = 5.581 Å (Fleet and Burns, The Canadian Mineralogist 28, 719, 1990; COD 9004218). The relaxed volume is 1.2% smaller. In the measured cell, the relaxed fractional coordinates put every atom within 0.01 Å of its measured place.", "The measured hardness is 11.3 GPa, a mean Vickers hardness, under 0.98 N, by microindentation, on grains of the natural mineral (Young, thesis, 1961).", "Measured: band gap 0.75 eV (cobaltite, 298 K).", "Measured: band gap 0.6 eV (cobaltite, 298 K).", "Measured: band gap 0.5 eV (cobaltite).", "Measured: density 6.3 g/cm³ (cobaltite).", "Measured: density 6.33 g/cm³ (cobaltite, from specific gravity).", "Measured: density 6.3 g/cm³ (cobaltite, given as specific gravity).", "Measured: volume 14.49 Å³/atom (diffraction)."], "structure": {"cell": {"a": 5.561, "b": 5.567, "c": 5.556}, "sites": [["Co", "4a", 0.0051, 0.2408, 0], ["As", "4a", 0.1198, 0.6305, 0.1178], ["S", "4a", 0.1175, 0.1307, 0.3808]], "relaxed_in": "r²SCAN", "before_relaxation": {"source": "a measured one from the Crystallography Open Database", "space_group": "Pca2_1", "cell": {"a": 5.583, "b": 5.589, "c": 5.581}, "sites": [["Co", "4a", 0.005, 0.2409, 0], ["As", "4a", 0.1188, 0.6307, 0.1167], ["S", "4a", 0.1173, 0.1313, 0.38]]}}, "notes_on_the_results": {"notes": ["Through its 3 S, Co shares corners with 6 Co (Co–S–Co 115 to 117°). That count leaves out As.", "The formation energy is relative to ferromagnetic fcc Co (lower in r²SCAN than its usual form), black As (not its usual form) and orthorhombic S₈.", "The crystal lies 6 meV per atom above another structure of this formula, one from the Materials Project in space group Pmn2_1. That structure has a formation energy of −0.482 eV per atom and 14.7 Å³ per atom, and is listed with 6 atoms in its primitive cell. On its own mesh of k-points, that structure's gap is 0.2 eV in r²SCAN (a full calculation, which looks between those k-points, may find it up to 1 eV narrower, or closed). The Materials Project or the COD lists a sample in that space group.", "The relaxed crystal is itself among the listed phases, one from the Materials Project, and the Materials Project or the COD lists a sample in its space group.", "No moments survive from a start with parallel spins.", "The band gap is indirect, from a point near k = (0.37, 0.35, 0.03) to a point near k = (0, 0.08, 0). The least direct gap lies at a point near k = (0.06, 0.25, 0). Here k is in the reciprocal axes of the conventional cell."]}, "run_times": {"relaxation_and_ground_state": ["r²SCAN single point, 2 runs (12 atoms): 27 s (54 k-points, spin-polarised) and 29 s (250 k-points) on 4 vCPUs (AMD EPYC).", "r²SCAN relaxation (12 atoms, 54 k-points, 6 steps): 24 s on 4 vCPUs (AMD EPYC).", "r²SCAN single point with band energies, 3 runs (12 atoms, 54 k-points): from 20 s (bands at 75 k-points) to 22 s (bands at 57 k-points) on 4 vCPUs (AMD EPYC), summing to 64 s.", "Together these used 9.6 vCPU-minutes."]}}